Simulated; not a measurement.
{"property": "formation energy and charge levels of a defect in a 2D semiconductor or insulator", "host": "monolayer MoS₂ (2H)", "formula": "MoS2", "defect": "the atoms of NH₂ on a site of S", "symbol": "NH₂_S", "series": ["Groups on a site of S, in monolayer MoS₂, with what is put in changing", "Monolayers with NH₂ on the site of an anion, with the host changing"], "method": "Plane-wave PAW DFT in our DFT code, on a free-standing monolayer that repeats only in its plane, with no symmetry and no vibrations. r²SCAN+rVV10 made 91 rough relaxations in a cell of 48 sites at one k-point, from different sites, remade bonds, random moves and net spins, and from the lowest neutral shapes among 120 relaxations in the learned potential PET-MAD and in another. r²SCAN+rVV10 relaxed the lowest few at each charge in the main cell of 108 sites at Γ, and HSE06, which has no dispersion here, relaxed the lowest few of those, and each charge's shape at the next. r²SCAN+rVV10 also tried HSE06's lowest. rev-vdW-DF2 relaxed only r²SCAN+rVV10's lowest, or failing that HSE06's. Each of these three functionals has its own lattice, which is held. Forces were brought under 0.025 eV/Å. The charges from −2 to +2 were tried. The screened hybrid is a single point on HSE06's structure. It is r²SCAN with a share of exact exchange that follows the sheet's calculated screening, from 6% at short range to 100% at long range. Spin–orbit coupling is only in the values that name it, which are single points with any moment along the normal. Each listed charge's lowest state in the main cell was tested by our DFT code's search for lower electronic states. A charged cell is corrected to a lone defect by our own form of the dielectric-slab correction (after Komsa and others, Phys. Rev. X 4, 031044), with r²SCAN+rVV10's static polarisabilities and the far atoms' potentials.", "lab_check_and_known_error": "This kind missed its lab check for levels, sites and ionisation energies, and passed it for the type of doping. The levels were measured by tunnelling in Mo and W dichalcogenides on substrates, while these sheets are free, and are themselves uncertain by 0.1 to 0.35 eV. With spin–orbit shifts added, HSE06's one-electron levels missed 21 measured depths by 0.30 eV on average (14% of the gap, against a mark of 10%), mostly by being shallower, and ordered 87% of clearly different pairs rightly. Its charge transition levels missed 12 by 0.29 eV (15%), the screened hybrid's by 0.27 (14%), and both ordered only 55% rightly. HSE06 had the measured type of doping in 24 of 26 cases, and the site, shape or spin in 10 of 14, some of them measured on thicker crystals, and two hosts' ionisation energies missed by 3% on average. Before doubtful measurements were set aside those were 25 of 29, 10 of 15 and, for three hosts, 6%. No formation energy was checked against a measurement. In r²SCAN+rVV10, and mostly in Mo and W dichalcogenides, a cell about twice as large moved formation energies and levels by 0.02 eV on average (under 1% of the mean energy or gap), though a shallow carrier's can move by 0.2. In that functional VASP repeated 49 formation energies to 0.02 eV on average (0.7% of their mean size), and 99 levels to under 0.01 eV (0.3% of the gap). In 59 cases from across this kind, a search with three times the starts found an HSE06 state that was over 0.1 eV lower (4% of a typical gap) at 10 of 195 charges, by up to 0.85 eV, though at none in a Mo or W dichalcogenide.", "definitions": "A defect counts as named while its guests stay near their sites and no other atom leaves its own by most of a bond. Other defects of the same atoms, such as swaps, weren't searched in full. Charge transition levels are thermodynamic, between the lowest shapes and spins found at each charge, and include the weakly screened energy of charging a sheet in vacuum. Of the band gaps, only the screened hybrid's and G₀W₀'s have that energy too, so a level just beyond another method's edge (a negative depth) can be inside a free sheet's gap. The screened hybrid's depths can be a few tenths of an eV too large, as its gap is mostly wider than G₀W₀'s and lacks spin–orbit coupling. A substrate or a dielectric would narrow the gap, and make donors and acceptors shallower. A carrier spreads over the cell if its mean weight on the outer half of the atoms is over 60% of that on all. A charge that is only such a carrier isn't counted, and a method that doesn't hold a charge has no value for its levels. A defect that is positive at mid-gap acts as a donor, and one that is negative as an acceptor, while a neutral one may still be a deep trap. There two charges are given where a level lies within 0.1 eV, and a neutral defect's spread carrier counts as given up. The screening length is 2π times the in-plane polarisability. One-electron levels are Kohn–Sham eigenvalues above that method's valence band, aligned by the far atoms with no charge correction. They're among the ten bands on either side of the last filled one, less those that spread over the cell. Without spin or spin–orbit coupling each holds two electrons. HSE06's solid reservoirs have r²SCAN+rVV10's cells, which are scaled to its own minimum unless they hold layers, chains or molecules. In a limit that is rich in one of the host's elements, the monolayer sets the other's, and no further compound is considered. A method in which the monolayer is unstable against its elements has no such limits. Heights count from the bent sheet, and nearest atoms are in Å from the defect's middle, with z along the normal. Moments are Hirshfeld's. A small v is a vacancy.", "notes": ["At the charge +2, r²SCAN+rVV10 didn't hold a further hole at the defect.", "At the charge -2, r²SCAN+rVV10 didn't hold a further electron at the defect.", "In HSE06 the charge -1 is stable over less than 0.15 eV, which is within the method's error."], "host_values": {"lattice_constants_Å": {"HSE06": [3.15], "r²SCAN+rVV10": [3.172], "rev-vdW-DF2": [3.17]}, "bonds_in_HSE06_Å": {"Mo–S": [2.39]}, "band_gap_eV": {"HSE06": 2.22, "screened hybrid": 2.75, "r²SCAN+rVV10": 1.77, "rev-vdW-DF2": 1.73, "r²SCAN+rVV10 with spin–orbit coupling": 1.73, "G₀W₀ from r²SCAN, on HSE06's structure": 2.49}, "valence_band_from_the_vacuum_eV": {"HSE06": -6.38, "screened hybrid": -6.66, "r²SCAN+rVV10": -6.16, "rev-vdW-DF2": -6.16, "r²SCAN+rVV10 with spin–orbit coupling": -6.12}, "static_screening_length_in_r²SCAN+rVV10_Å": 42.2, "formation_energy_eV_per_formula_unit": {"HSE06": -2.92, "r²SCAN+rVV10": -2.78, "rev-vdW-DF2": -2.68}}, "formation_energy_when_neutral_eV": {"from N₂ gas, H₂ gas and α-S": {"HSE06": 1.45, "r²SCAN+rVV10": 1.27, "rev-vdW-DF2": 1.47}, "on the two limits": "They are lower bounds, since a guest's own compounds with the host's elements may form first, which can raise them by several eV.", "Mo-rich, with N from N₂ gas and H from H₂ gas": {"HSE06": -0.01, "r²SCAN+rVV10": -0.12, "rev-vdW-DF2": 0.14}, "S-rich, with N from N₂ gas and H from H₂ gas": {"HSE06": 1.45, "r²SCAN+rVV10": 1.27, "rev-vdW-DF2": 1.47}}, "charge_with_the_Fermi_level_at_mid_gap": {"HSE06": "0", "screened hybrid": "0", "r²SCAN+rVV10": "0", "rev-vdW-DF2": "0"}, "charges_stable_within_the_gap": {"HSE06": [1, 0, -1], "screened hybrid": [1, 0, -1]}, "charge_transition_levels": [{"transition": "(+1/0)", "caution": "Some of these results are doubtful; see the notes after them.", "from_the_vacuum_eV": {"HSE06": -5.53, "screened hybrid": -5.52, "r²SCAN+rVV10": -5.53, "rev-vdW-DF2": -5.47, "r²SCAN+rVV10 with spin–orbit coupling": -5.53}, "above_the_valence_band_eV": {"HSE06": 0.85, "screened hybrid": 1.14, "r²SCAN+rVV10": 0.63, "rev-vdW-DF2": 0.69, "r²SCAN+rVV10 with spin–orbit coupling": 0.59}, "below_the_conduction_band_eV": {"HSE06": 1.37, "screened hybrid": 1.62, "r²SCAN+rVV10": 1.14, "rev-vdW-DF2": 1.04, "r²SCAN+rVV10 with spin–orbit coupling": 1.14}, "notes_on_the_results": {"caution": ["In HSE06 at the charge +1 the group has parted, so this level includes breaking its bond."]}}, {"transition": "(0/-1)", "from_the_vacuum_eV": {"HSE06": -4.16, "screened hybrid": -4.16, "r²SCAN+rVV10": -4.24, "rev-vdW-DF2": -4.45, "r²SCAN+rVV10 with spin–orbit coupling": -4.24}, "above_the_valence_band_eV": {"HSE06": 2.22, "screened hybrid": 2.5, "r²SCAN+rVV10": 1.92, "rev-vdW-DF2": 1.71, "r²SCAN+rVV10 with spin–orbit coupling": 1.89}, "below_the_conduction_band_eV": {"HSE06": 0.0, "screened hybrid": 0.26, "r²SCAN+rVV10": -0.15, "rev-vdW-DF2": 0.02, "r²SCAN+rVV10 with spin–orbit coupling": -0.16}}], "agreement_of_the_methods": "HSE06, r²SCAN+rVV10 and rev-vdW-DF2 agree on the sign of the formation energy from the elements, and span 0.20 eV, or 14% of the largest. HSE06, screened hybrid, r²SCAN+rVV10 and rev-vdW-DF2 agree on its charge at mid-gap. From the vacuum, the 4 functionals' (+1/0) levels span 0.06 eV, or 3% of HSE06's gap. From the vacuum, the 4 functionals' (0/-1) levels span 0.29 eV, or 13% of HSE06's gap.", "states": [{"charge": 1, "method": "HSE06", "net_spin_μB": 0, "structure": "One N lies 0.49 Å inwards from a site of S, with 1 H at 1.01 Å and 3 Mo at 2.07 Å. One H lies 0.52 Å outwards and 0.06 Å sideways from a site of S, with 1 N at 1.01 Å. One H lies 1.25 Å beyond the sheet's outer plane of atoms, in line with a site of S along the normal, with 1 S at 1.35 Å.", "Bader_charges_e": ["N -1.27", "H +0.41", "H +0.10"], "one_electron_levels_in_the_gap_eV": {"HSE06": [], "r²SCAN+rVV10 with spin–orbit coupling": []}, "charge_correction_eV": 0.83, "nearest_atoms": ["N 0.53 0.90 1.02", "H 0.54 0.92 2.03", "H -1.07 -1.83 2.78", "S -1.04 -1.82 1.42", "Mo 2.05 1.77 -0.08", "Mo 0.55 -0.87 -0.05", "Mo -1.02 1.76 -0.08", "S 0.52 0.87 -1.69", "S 2.06 3.56 1.50", "S -1.03 3.55 1.50", "S -2.59 0.90 1.52", "S 3.61 0.89 1.51", "S 2.09 -1.80 1.52", "Mo -2.68 -0.92 -0.02", "Mo -1.06 -3.72 0.01", "S -4.23 -1.85 1.54", "S -2.65 -4.60 1.55", "S 0.53 -4.59 1.56"], "next_states_found": [{"higher_by_eV": {"HSE06": 0.04}, "net_spin_μB": 0, "structure": "One N lies 0.24 Å inwards and 0.16 Å sideways from a site of S, with 2 H at 1.02 and 1.04 Å and 3 Mo at 2.16 (×2) and 2.37 Å. One H lies 0.25 Å outwards and 0.76 Å sideways from a site of S, with 1 N at 1.04 Å and 1 Mo at 2.10 Å. One H lies 0.59 Å outwards and 0.75 Å sideways from a site of S, with 1 N at 1.02 Å."}]}, {"charge": 0, "method": "HSE06", "net_spin_μB": 1, "structure": "One N lies 0.09 Å inwards and 0.35 Å sideways from a site of S, with 2 H at 1.02 Å and 2 Mo at 2.16 Å. From it, that site's other neighbours are 1 Mo at 2.79 Å. One H lies 0.30 Å outwards and 0.59 Å sideways from a site of S, with 1 N at 1.02 Å. One H lies 0.72 Å outwards and 0.96 Å sideways from a site of S, with 1 N at 1.02 Å.", "largest_moments_μB": ["Mo 0.78"], "Bader_charges_e": ["N -1.23", "H +0.39", "H +0.39"], "one_electron_levels_in_the_gap_eV": {"HSE06": ["0.46: up, filled, 62% on Mo, 29% on S, 7% on H", "2.21: down, empty, 70% on Mo, 25% on S"], "r²SCAN+rVV10 with spin–orbit coupling": ["0.63: filled", "1.66: empty"]}, "nearest_atoms": ["N 0.10 -0.06 1.45", "H -0.72 0.41 1.84", "H 0.62 -0.36 2.27", "Mo -0.19 -1.68 0.05", "Mo 1.36 1.00 0.05", "Mo -1.86 1.08 -0.17", "S 1.39 -2.63 1.57", "S 2.97 0.11 1.57", "S -3.33 0.15 1.48", "S -1.80 2.81 1.48", "S -0.20 0.12 -1.53", "S 1.34 2.83 1.57", "S -1.78 -2.58 1.57", "Mo 2.95 -1.70 0.01"], "next_states_found": [{"higher_by_eV": {"HSE06": 0.72}, "net_spin_μB": 1, "structure": "One N lies 0.47 Å inwards and 0.10 Å sideways from a site of S, with 1 H at 1.01 Å and 3 Mo at 2.05 and 2.08 (×2) Å. One H lies 0.54 Å outwards and 0.14 Å sideways from a site of S, with 1 N at 1.01 Å. One H lies 1.20 Å beyond the sheet's outer plane of atoms, in line with a site of S along the normal, with 1 S at 1.35 Å."}]}, {"charge": -1, "method": "HSE06", "net_spin_μB": 0, "structure": "One N lies 0.45 Å sideways from a site of S, with 2 H at 1.02 Å and 2 Mo at 2.16 Å. From it, that site's other neighbours are 1 Mo at 2.95 Å. One H lies 0.34 Å outwards and 0.50 Å sideways from a site of S, with 1 N at 1.01 Å. One H lies 0.79 Å outwards and 1.06 Å sideways from a site of S, with 1 N at 1.02 Å.", "Bader_charges_e": ["N -1.21", "H +0.40", "H +0.36"], "one_electron_levels_in_the_gap_eV": {"HSE06": ["0.06: filled, 59% on Mo, 40% on S", "1.33: filled, 65% on Mo, 26% on S, 7% on H"], "r²SCAN+rVV10 with spin–orbit coupling": ["0.07 (×2): filled", "1.32 (×2): filled"]}, "charge_correction_eV": 0.74, "nearest_atoms": ["N -0.10 -0.06 1.54", "H 0.73 0.42 1.87", "H -0.63 -0.36 2.35", "Mo 0.25 -1.61 0.07", "Mo -1.27 1.02 0.07", "S -2.90 0.15 1.58", "S -1.32 -2.59 1.58", "Mo 1.95 1.12 -0.23", "S 1.88 2.83 1.45", "S 3.39 0.21 1.45", "S 0.27 0.16 -1.54", "S 1.88 -2.50 1.57", "S -1.23 2.88 1.57", "Mo -2.88 -1.66 0.02"], "next_states_found": [{"higher_by_eV": {"HSE06": 0.3}, "net_spin_μB": 0, "structure": "One N lies 0.50 Å inwards from a site of S, with 1 H at 1.02 Å and 3 Mo at 2.06 (×2) and 2.08 Å. One H lies 0.52 Å outwards and 0.06 Å sideways from a site of S, with 1 N at 1.02 Å. One H lies 1.06 Å beyond the sheet's outer plane of atoms, leaning from its nearest atom, with 1 S at 1.40 Å. Of the host's atoms, these have drawn apart: Mo–S from 2.39 to 2.89 Å."}]}], "lowest_neutral_shapes_of_the_search": [{"method": "r²SCAN+rVV10, roughly, in the small cell", "above_the_lowest_eV": 0.0, "net_spin_μB": 1, "structure": "One N lies 0.10 Å inwards and 0.36 Å sideways from a site of S, with 2 H at 1.02 Å and 2 Mo at 2.18 Å. From it, that site's other neighbours are 1 Mo at 2.80 Å. One H lies 0.30 Å outwards and 0.58 Å sideways from a site of S, with 1 N at 1.02 Å. One H lies 0.71 Å outwards and 0.97 Å sideways from a site of S, with 1 N at 1.02 Å."}, {"method": "r²SCAN+rVV10, roughly, in the small cell", "above_the_lowest_eV": 0.38, "net_spin_μB": 1, "structure": "One N lies 0.49 Å inwards from a site of S, with 1 H at 1.02 Å and 3 Mo at 2.08 (×2) and 2.10 Å. One H lies 0.52 Å outwards and 0.06 Å sideways from a site of S, with 1 N at 1.02 Å. One H lies 1.07 Å beyond the sheet's outer plane of atoms, leaning from its nearest atom, with 1 S at 1.39 Å."}, {"method": "r²SCAN+rVV10, roughly, in the small cell", "above_the_lowest_eV": 0.62, "net_spin_μB": 1, "structure": "One N lies 0.48 Å inwards and 0.09 Å sideways from a site of S, with 1 H at 1.02 Å and 3 Mo at 2.07 and 2.11 (×2) Å. One H lies 0.10 Å from the sheet's middle plane, in a hollow, with 3 Mo at 1.84 (×2) and 1.94 Å. One H lies 0.53 Å outwards and 0.09 Å sideways from a site of S, with 1 N at 1.02 Å."}, {"method": "r²SCAN+rVV10, roughly, in the small cell", "above_the_lowest_eV": 0.71, "net_spin_μB": 1, "structure": "One N lies 0.48 Å inwards and 0.08 Å sideways from a site of S, with 1 H at 1.02 Å and 3 Mo at 2.08 (×2) and 2.09 Å. One H lies 0.54 Å outwards and 0.12 Å sideways from a site of S, with 1 N at 1.02 Å. One H lies 1.22 Å beyond the sheet's outer plane of atoms, in line with a site of S along the normal, with 1 S at 1.35 Å."}], "run_times": ["r²SCAN+rVV10 single point in our DFT code (48 atoms): 16 s on 4 vCPUs (AMD EPYC).", "r²SCAN+rVV10 rough relaxations of the search, up to eight in turn, in our DFT code, 20 runs (50 atoms): 28 to 3,037 s each on 4 vCPUs (AMD EPYC, Intel Xeon).", "relaxations with a learned potential, and not DFT (50 atoms): 13 s on one shared H100.", "relaxations with the learned potential PET-MAD, and not DFT (50 atoms): 150 s on 16 vCPUs (AMD EPYC).", "r²SCAN+rVV10 single point in our DFT code, 5 runs (108 to 110 atoms): 28 to 110 s each on 16 vCPUs (AMD EPYC, Intel Xeon).", "r²SCAN+rVV10 relaxation in our DFT code, 11 runs (110 atoms): 69 to 585 s each on 16 vCPUs (AMD EPYC, Intel Xeon).", "HSE06 single point in our DFT code (108 atoms): 13 s on one H200.", "HSE06 relaxation in our DFT code, 9 runs (110 atoms): 11 to 32 s each on one H200.", "HSE06 search for a lower electronic state in our DFT code, 3 runs (110 atoms): 33 to 59 s each on one H200.", "HSE06 search for a lower electronic state in our DFT code (110 atoms): 836 s on 32 vCPUs (AMD EPYC).", "r²SCAN+rVV10 search for a lower electronic state in our DFT code, 4 runs (110 atoms): 249 to 342 s each on 16 vCPUs (AMD EPYC, Intel Xeon).", "screened hybrid single point in our DFT code (108 atoms): 24 s on one H200.", "screened hybrid single point with a search for a lower electronic state in our DFT code, 3 runs (110 atoms): 38 to 85 s each on one H200.", "rev-vdW-DF2 single point in our DFT code (108 atoms): 30 s on 16 vCPUs (AMD EPYC).", "rev-vdW-DF2 relaxation with a search for a lower electronic state in our DFT code, 3 runs (110 atoms): 62 to 240 s each on 16 vCPUs (AMD EPYC, Intel Xeon).", "r²SCAN+rVV10 spin–orbit single point in our DFT code (108 atoms): 11 s on one H200.", "r²SCAN+rVV10 spin–orbit single point with a search for a lower electronic state in our DFT code, 3 runs (110 atoms): 16 to 39 s each on one H200."]}